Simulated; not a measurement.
{"formula": "Cu2HgSnSe4", "space_group": "I-42m", "property": "shifts of the vibrations at Γ with pressure", "method": {"name": "harmonic modes at Γ, from force constants by perturbation theory in r²SCAN, in cells with 2% less and more volume, with the shape and atoms relaxed", "program": "The DFT code, with our own scripts for the modes and their slopes", "known_error": "In our only test on a metal, Sb, the slope was nearly twice the measured one, while in 14 insulators without moments, half of 62 measured slopes, all under 10 cm⁻¹ per GPa, were met within 0.4."}, "notes": ["A Grüneisen parameter is −d ln ν/d ln V, and a slope is that times the frequency over the bulk modulus, both at zero pressure and 0 K.", "Under 50 cm⁻¹ neither a Grüneisen parameter nor a slope counts as a value, since a small error in the forces can change them much.", "In our tests, two codes' Grüneisen parameters differed by up to 0.15 for lines above 170 cm⁻¹, and mostly by up to 0.4 for those from 90 to 150, and none under 90 was compared. For a line near 90 cm⁻¹ that pressure softens fast, they were −5.9 and −4.4.", "The k-points can move a metal's low modes far: in our tests a denser mesh raised one by half in one metal, and made a large imaginary one real in another.", "The values leave out spin–orbit coupling.", "The remaining notes are on the crystal's structure and ground state.", "r²SCAN puts Cu's and Ag's filled d levels too high, so such a compound's gap is typically 0.6 to 1.1 eV too narrow, and can close."], "caution": "Some of these results are doubtful; see the notes after them.", "structure": {"cell": {"a": 5.864, "c": 11.482}, "sites": [["Cu", "4d", 0, 0.5, 0.25], ["Hg", "2a", 0, 0, 0], ["Sn", "2b", 0, 0, 0.5], ["Se", "8i", 0.2425, 0.2425, 0.3582]], "relaxed_in": "r²SCAN", "starting_structure": "a measured one from the Crystallography Open Database"}, "values": {"highest_mode_slope_cm-1_per_GPa": 5.5, "highest_mode_gruneisen_parameter": 1.45, "least_gruneisen_parameter_of_modes_from_50_cm-1": -0.6, "modes": [{"frequency_cm-1": 36, "symmetry": "E", "allowed_in": "Raman and infrared", "gruneisen_parameter": null, "slope_cm-1_per_GPa": null, "kinetic_energy_and_motion": "Hg 48%, Se 27%, Cu 25%"}, {"frequency_cm-1": 48, "symmetry": "B2", "allowed_in": "Raman and infrared", "gruneisen_parameter": null, "slope_cm-1_per_GPa": null, "kinetic_energy_and_motion": "Hg 55%, Sn 25%, Se 18%"}, {"frequency_cm-1": 61, "symmetry": "B1", "allowed_in": "Raman", "gruneisen_parameter": -0.4, "slope_cm-1_per_GPa": -0.4, "kinetic_energy_and_motion": "Cu 78%, Se 22%"}, {"frequency_cm-1": 73, "symmetry": "E", "allowed_in": "Raman and infrared", "gruneisen_parameter": -0.6, "slope_cm-1_per_GPa": -0.7, "kinetic_energy_and_motion": "Sn 37%, Se 32%, Cu 25%"}, {"frequency_cm-1": 124, "symmetry": "E", "allowed_in": "Raman and infrared", "gruneisen_parameter": 1.9, "slope_cm-1_per_GPa": 3.9, "kinetic_energy_and_motion": "Cu 54%, Se 27%, Hg 16%"}, {"frequency_cm-1": 132, "symmetry": "B2", "allowed_in": "Raman and infrared", "gruneisen_parameter": 2.0, "slope_cm-1_per_GPa": 4.4, "kinetic_energy_and_motion": "Cu 80%; stretches Cu–Se"}, {"frequency_cm-1": 162, "symmetry": "E", "allowed_in": "Raman and infrared", "gruneisen_parameter": 2.4, "slope_cm-1_per_GPa": 6.5, "kinetic_energy_and_motion": "Se 52%, Cu 38%; stretches Cu–Se"}, {"frequency_cm-1": 165, "symmetry": "A1", "allowed_in": "Raman", "gruneisen_parameter": 1.5, "slope_cm-1_per_GPa": 4.0, "kinetic_energy_and_motion": "Se 100%"}, {"frequency_cm-1": 165, "symmetry": "B2", "allowed_in": "Raman and infrared", "gruneisen_parameter": 1.6, "slope_cm-1_per_GPa": 4.3, "kinetic_energy_and_motion": "Se 74%"}, {"frequency_cm-1": 168, "symmetry": "A2", "allowed_in": "neither Raman nor infrared", "gruneisen_parameter": 1.9, "slope_cm-1_per_GPa": 5.4, "kinetic_energy_and_motion": "Se 100%; stretches Cu–Se"}, {"frequency_cm-1": 179, "symmetry": "E", "allowed_in": "Raman and infrared", "gruneisen_parameter": 2.92, "slope_cm-1_per_GPa": 8.7, "kinetic_energy_and_motion": "Se 59%, Cu 40%; stretches Cu–Se"}, {"frequency_cm-1": 181, "symmetry": "A1", "allowed_in": "Raman", "gruneisen_parameter": 1.55, "slope_cm-1_per_GPa": 4.7, "kinetic_energy_and_motion": "Se 100%"}, {"frequency_cm-1": 185, "symmetry": "B1", "allowed_in": "Raman", "gruneisen_parameter": 2.41, "slope_cm-1_per_GPa": 7.4, "kinetic_energy_and_motion": "Se 78%, Cu 22%; stretches Cu–Se"}, {"frequency_cm-1": 211, "symmetry": "E", "allowed_in": "Raman and infrared", "gruneisen_parameter": 1.52, "slope_cm-1_per_GPa": 5.3, "kinetic_energy_and_motion": "Se 62%, Sn 37%"}, {"frequency_cm-1": 229, "symmetry": "B2", "allowed_in": "Raman and infrared", "gruneisen_parameter": 1.45, "slope_cm-1_per_GPa": 5.5, "kinetic_energy_and_motion": "Se 58%, Sn 42%"}], "bulk_modulus_GPa": 60, "percent_change_of_axes_for_1_percent_of_volume": {"a": 0.33, "c": 0.34}}, "ground_state": {"method": "r²SCAN", "program": "dft", "energy_above_hull_meV_per_atom": 0, "magnetic_order": "none"}, "notes_on_the_results": {"notes": ["If it's really a metal, free electrons largely hide the infrared lines.", "A separate calculation of its harmonic spectrum, by frozen waves, found no imaginary mode at its own wavevectors."]}, "run_times": {"this_property": ["r²SCAN relaxation in a fixed cell, 5 runs (8 atoms, 432 k-points): from 8 s (1 step) to 26 s (2 steps) on 16 vCPUs (AMD EPYC), summing to 82 s.", "r²SCAN DFPT Γ-point phonons with their ground state, 3 runs (8 atoms, 432 k-points): 13 to 18 min each on 16 vCPUs (AMD EPYC), summing to 45 min.", "Together these used 12 vCPU-hours."]}}